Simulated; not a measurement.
{"material": "amorphous SiO₂/largely crystalline HfO₂ with an oxide layer of 50% Al and 50% Ca", "family": "dipole layers between amorphous silica and largely crystalline hafnia", "design": {"dopant": "Ca", "codopant": "Al", "share": 50}, "added_cations_1e14_per_cm2": {"Al": 3.63, "Ca": 3.63}, "method": "Learned potentials made this structure. NEP89 quenched the two films, and PET-MAD relaxed them, and then, with every mass set to 25 u, melted the middle of the stack at 5000 K, held it at 3200 K for 4.5 ps, cooled it to 1400 K in 9 ps and then to 100 K, and relaxed it. r²SCAN at 500 eV (PAW, Γ point, dipole correction) then relaxed it for up to 12 steps, towards 0.12 eV/Å. Atoms tagged 0 stayed where the potentials put them, and those tagged 2 moved as one body. The undoped stacks' and crystalline oxides' values were calculated beforehand in the DFT code, with the same PAW files. A threshold shift is the vacuum step of a blank, which is the same stack with a layer of HfO₂, less this stack's.", "check_against_measurements": "This method missed its check: for six elements, differences between mean shifts were 0.32 V off, where 0.25 was allowed and predicting no change gives 0.44. That supports a large change's direction, and not its size. The other quantities are unchecked. Measured with Al alone, in other stacks: +40 mV for each 10¹⁴/cm² (Suarez-Segovia et al., IEEE Electron Device Letters), and +0.12 V for 0.56 nm of its oxide (Zheng et al., IEEE Transactions on Electron Devices, 2022). No measured shift was compared for Ca.", "limits": "There is no silicon channel, gate metal or fixed charge, and the layer was put at the interface by hand. The potentials have no explicit long-range electrostatics. PET-MAD's energies favour large dipoles more than r²SCAN's do, so it probably exaggerates differences between layers. The slab's free faces can set its gap. The melt's height is fixed by an assumed volume for each oxide, which the added thickness mostly repeats.", "note": "This is one small glass. Its step scatters from glass to glass by 0.6 to 1.2 V, depending on the layer, so only the mean of many is a prediction. A state's shares are as the DFT code divides it among the atoms, and another division would give other shares.", "zero_of_the_shifts": "The blank only adds HfO₂ to HfO₂, which should shift nothing, yet its vacuum step lies 0.26 ± 0.05 V from that of the stack with no layer, for an unknown cause. So the zero of these shifts is unsure by about that much, and those from the blank were mostly more negative than the measured ones.", "threshold_shift_of_all_cells_V": {"mean": -0.407, "standard_error": 0.08, "cells": 128, "mean_from_the_stack_with_no_layer": -0.143}, "r2SCAN": {"vacuum_step_hafnia_less_silica_eV": -1.354, "slab_gap_eV": 3.503, "highest_filled_state_shares": {"O": 0.94, "Si": 0.04, "Hf": 0.0, "Ca": 0.02, "Al": 0.0}, "lowest_empty_state_shares": {"O": 0.39, "Si": 0.0, "Hf": 0.61, "Ca": 0.0, "Al": 0.0}, "threshold_shift_V": 0.9, "largest_force_left_eV_per_angstrom": 1.25, "dopants": {"Al": {"effective_coordination_number": 4.18, "oxygen_bond_angstrom": 1.791, "share_of_its_oxygens_on_Si": 0.33, "share_of_its_oxygens_on_Hf": 0.6}, "Ca": {"effective_coordination_number": 4.89, "oxygen_bond_angstrom": 2.345, "share_of_its_oxygens_on_Si": 0.71, "share_of_its_oxygens_on_Hf": 0.53}}, "Si_O_Si_bridges": 38, "oxygens_on_one_Si": 20, "O_O_bonds": 0}, "structure_from_the_learned_potentials": {"cell_angstrom": [10.5, 10.5, 29.0], "elements": "O O Si Si Si O O O Si O O Si O O Si O Si O Si Si O O O O O Si O Si O O O O Si O Si Si O O Si O O O O Si O O O O O O Si O O Si O O O O O O Si O Si O Si Si O O O Si Si O O O O O O O Hf O O Hf O Hf O Hf Hf O Hf O Hf Hf O O Hf O O O Hf O O O O O O Hf O O Hf O O Hf O O Hf O Hf O Hf O Hf Hf Hf O Hf O Hf O O O Hf O O O O O O O O O Hf O O Hf O Ca Ca O Ca Al Ca O Al O O O O O O Al O Al", "tags": "111000111001100110111010000111100000001000100111101011110011111010111000221111211121221112211211222122211221112111112111122122111212121122111112111111111111111111", "positions_angstrom": [[6.597, 9.983, 10.984], [9.801, 0.129, 11.282], [1.749, 7.499, 10.599], [5.177, 0.056, 7.042], [10.236, 8.836, 7.427], [8.065, 0.122, 8.741], [6.968, 4.552, 17.18], [2.253, 0.698, 11.163], [5.713, 0.626, 16.4], [1.141, 4.42, 7.821], [4.697, 5.555, 5.861], [5.808, 4.85, 16.058], [8.466, 8.643, 16.364], [2.021, 5.082, 5.456], [1.091, 3.98, 6.255], [2.971, 8.338, 9.935], [4.042, 7.552, 10.932], [6.965, 6.523, 7.004], [9.929, 9.215, 10.589], [4.828, 5.078, 9.611], [1.108, 6.335, 9.637], [5.476, 10.496, 8.604], [8.643, 8.355, 11.118], [4.266, 1.364, 6.642], [8.49, 2.088, 7.012], [3.159, 6.142, 5.987], [2.283, 10.496, 5.671], [6.694, 0.347, 9.637], [2.752, 6.694, 11.653], [1.377, 2.874, 10.07], [8.136, 6.592, 9.432], [9.384, 10.019, 6.631], [2.674, 8.983, 6.185], [4.204, 9.258, 6.762], [2.622, 1.268, 6.655], [8.585, 3.684, 6.668], [8.774, 4.814, 7.848], [2.877, 6.382, 7.574], [2.406, 1.702, 9.81], [6.706, 0.15, 6.435], [2.934, 7.616, 5.303], [1.292, 8.655, 7.016], [0.621, 1.085, 13.294], [8.154, 0.487, 7.162], [1.854, 2.555, 6.076], [6.939, 6.773, 11.823], [3.218, 4.795, 9.552], [2.449, 2.948, 12.808], [5.454, 4.185, 10.779], [9.471, 7.399, 7.235], [5.364, 2.568, 10.878], [7.084, 4.106, 6.077], [9.388, 5.804, 11.762], [9.676, 0.452, 12.884], [6.591, 1.914, 10.024], [4.821, 8.447, 11.964], [10.009, 3.853, 5.822], [5.543, 4.683, 8.224], [4.983, 6.641, 9.99], [0.628, 8.362, 11.296], [9.063, 5.483, 13.393], [5.75, 3.698, 14.951], [2.112, 1.375, 12.666], [2.164, 1.002, 8.214], [8.292, 6.741, 11.008], [2.068, 5.464, 8.637], [8.458, 1.47, 12.955], [4.013, 2.096, 10.073], [5.607, 2.194, 12.446], [8.352, 6.4, 7.867], [6.032, 5.204, 6.751], [10.206, 9.215, 9.008], [9.322, 3.315, 22.053], [1.816, 10.176, 21.434], [8.635, 2.392, 15.553], [7.599, 4.526, 20.054], [0.683, 8.266, 15.601], [2.29, 5.164, 19.909], [3.258, 8.576, 21.882], [4.278, 4.725, 16.638], [9.545, 9.682, 13.865], [1.042, 6.897, 19.616], [9.9, 8.659, 23.697], [5.84, 3.729, 20.7], [1.846, 1.581, 23.359], [3.027, 1.539, 21.696], [6.706, 8.172, 15.434], [4.894, 5.66, 20.708], [7.224, 2.625, 13.956], [4.075, 3.358, 21.848], [8.633, 1.396, 21.848], [0.532, 0.02, 19.66], [7.852, 4.459, 13.509], [6.757, 4.732, 22.593], [5.838, 10.489, 20.744], [9.601, 0.046, 18.015], [9.712, 7.009, 21.812], [7.159, 7.722, 23.624], [5.884, 6.596, 22.672], [10.368, 8.487, 19.197], [9.827, 10.151, 21.557], [1.451, 3.531, 21.559], [1.927, 8.627, 23.512], [6.821, 1.92, 20.961], [3.083, 0.646, 13.776], [0.573, 6.902, 23.272], [1.67, 6.791, 21.574], [4.396, 1.273, 20.014], [6.25, 7.626, 19.591], [1.882, 1.696, 19.922], [1.839, 5.006, 23.582], [3.348, 1.874, 18.414], [10.144, 5.3, 19.853], [8.875, 6.876, 14.233], [8.629, 1.714, 17.333], [2.73, 8.224, 19.938], [8.666, 5.219, 21.814], [7.912, 7.12, 18.436], [0.665, 3.44, 19.588], [4.706, 3.545, 19.015], [3.747, 5.238, 18.462], [2.97, 5.152, 21.873], [0.458, 3.364, 23.253], [6.031, 6.367, 15.534], [8.329, 8.519, 22.219], [9.842, 1.399, 23.541], [3.55, 8.706, 18.047], [2.133, 6.838, 17.884], [9.946, 1.671, 20.205], [7.326, 10.312, 22.217], [8.542, 5.153, 18.209], [9.863, 5.19, 23.594], [7.611, 9.251, 19.771], [5.343, 8.367, 21.435], [7.367, 6.901, 21.214], [3.174, 8.432, 16.135], [3.888, 6.742, 22.934], [4.254, 10.5, 22.12], [5.612, 9.483, 16.478], [1.458, 2.474, 15.751], [0.55, 4.215, 15.621], [9.991, 5.393, 16.898], [6.752, 1.155, 17.55], [0.634, 10.249, 23.147], [10.422, 4.66, 13.766], [5.086, 0.059, 13.027], [3.564, 2.94, 14.811], [6.695, 8.933, 13.672], [1.273, 4.386, 11.644], [8.778, 8.821, 18.273], [1.709, 0.007, 15.481], [1.962, 5.528, 15.44], [1.936, 7.157, 16.06], [2.252, 10.405, 18.202], [4.227, 1.264, 16.709], [9.528, 3.223, 18.262], [6.141, 1.023, 14.906], [5.16, 9.386, 19.127], [2.114, 3.485, 18.153], [9.616, 8.322, 14.938], [4.825, 6.96, 18.3], [6.64, 8.493, 11.962]]}, "structure_after_r2SCAN": {"cell_angstrom": [10.5, 10.5, 29.0], "elements": "O O Si Si Si O O O Si O O Si O O Si O Si O Si Si O O O O O Si O Si O O O O Si O Si Si O O Si O O O O Si O O O O O O Si O O Si O O O O O O Si O Si O Si Si O O O Si Si O O O O O O O Hf O O Hf O Hf O Hf Hf O Hf O Hf Hf O O Hf O O O Hf O O O O O O Hf O O Hf O O Hf O O Hf O Hf O Hf O Hf Hf Hf O Hf O Hf O O O Hf O O O O O O O O O Hf O O Hf O Ca Ca O Ca Al Ca O Al O O O O O O Al O Al", "tags": "111000111001100110111010000111100000001000100111101011110011111010111000221111211121221112211211222122211221112111112111122122111212121122111112111111111111111111", "positions_angstrom": [[6.591, 10.068, 10.994], [9.81, 0.278, 11.066], [1.72, 7.565, 10.567], [5.177, 0.056, 7.042], [10.236, 8.836, 7.427], [8.065, 0.122, 8.741], [7.067, 4.51, 16.85], [2.179, 0.777, 11.077], [5.476, 0.844, 16.279], [1.141, 4.42, 7.821], [4.697, 5.555, 5.861], [5.806, 4.94, 15.831], [8.449, 9.082, 16.11], [2.021, 5.082, 5.456], [1.091, 3.98, 6.255], [2.932, 8.397, 9.87], [4.021, 7.606, 10.846], [6.965, 6.523, 7.004], [9.931, 9.287, 10.57], [4.82, 5.12, 9.593], [1.099, 6.37, 9.619], [5.476, 10.496, 8.604], [8.642, 8.44, 11.094], [4.266, 1.364, 6.642], [8.49, 2.088, 7.012], [3.159, 6.142, 5.987], [2.283, 10.496, 5.671], [6.693, 0.381, 9.62], [2.749, 6.77, 11.599], [1.328, 2.936, 9.986], [8.162, 6.586, 9.449], [9.384, 10.019, 6.631], [2.674, 8.983, 6.185], [4.204, 9.258, 6.762], [2.622, 1.268, 6.655], [8.585, 3.684, 6.668], [8.774, 4.814, 7.848], [2.877, 6.382, 7.574], [2.353, 1.758, 9.728], [6.706, 0.15, 6.435], [2.934, 7.616, 5.303], [1.292, 8.655, 7.016], [0.442, 1.352, 13.138], [8.154, 0.487, 7.162], [1.854, 2.555, 6.076], [6.944, 6.872, 11.805], [3.212, 4.826, 9.56], [2.315, 3.117, 12.61], [5.432, 4.217, 10.759], [9.471, 7.399, 7.235], [5.294, 2.598, 10.763], [7.084, 4.106, 6.077], [9.417, 5.948, 11.884], [9.515, 0.741, 12.602], [6.55, 1.961, 9.948], [4.805, 8.493, 11.873], [10.009, 3.853, 5.822], [5.543, 4.683, 8.224], [4.973, 6.695, 9.915], [0.631, 8.445, 11.303], [9.0, 5.679, 13.522], [5.673, 3.939, 14.607], [1.959, 1.546, 12.508], [2.164, 1.002, 8.214], [8.316, 6.821, 11.018], [2.068, 5.464, 8.637], [8.365, 1.833, 12.51], [3.957, 2.156, 9.944], [5.423, 2.189, 12.332], [8.352, 6.4, 7.867], [6.032, 5.204, 6.751], [10.206, 9.215, 9.008], [8.878, 3.998, 21.619], [1.372, 10.858, 21.0], [8.333, 2.269, 15.29], [7.188, 5.177, 19.559], [0.568, 8.694, 15.073], [1.909, 5.859, 19.462], [2.814, 9.259, 21.449], [4.297, 4.825, 16.424], [9.204, 9.995, 13.544], [0.643, 7.488, 19.048], [9.456, 9.342, 23.264], [5.392, 4.422, 20.317], [1.402, 2.263, 22.925], [2.583, 2.222, 21.262], [6.686, 8.309, 15.43], [4.524, 6.381, 20.294], [7.094, 2.732, 13.732], [3.632, 4.04, 21.415], [8.189, 2.079, 21.414], [0.063, 0.689, 19.233], [7.875, 4.563, 13.491], [6.313, 5.414, 22.159], [5.365, 11.174, 20.321], [9.088, 0.705, 17.734], [9.269, 7.692, 21.378], [6.715, 8.405, 23.19], [5.44, 7.278, 22.238], [9.989, 9.136, 18.822], [9.383, 10.833, 21.124], [1.007, 4.214, 21.125], [1.483, 9.31, 23.079], [6.355, 2.607, 20.535], [2.892, 0.847, 13.642], [0.129, 7.585, 22.839], [1.226, 7.474, 21.14], [3.858, 1.843, 19.532], [5.803, 8.233, 19.192], [1.415, 2.408, 19.389], [1.395, 5.689, 23.148], [2.834, 2.504, 17.835], [9.618, 5.857, 19.67], [8.678, 7.133, 14.245], [8.142, 2.436, 17.182], [2.333, 8.887, 19.538], [8.222, 5.902, 21.38], [7.458, 7.643, 17.931], [0.299, 4.162, 19.203], [4.179, 4.194, 18.752], [3.351, 5.864, 17.886], [2.526, 5.835, 21.44], [0.014, 4.047, 22.819], [6.076, 6.471, 15.447], [7.885, 9.201, 21.785], [9.398, 2.082, 23.107], [3.183, 9.453, 17.687], [1.943, 7.681, 17.508], [9.401, 2.433, 19.661], [6.882, 10.995, 21.783], [8.315, 5.797, 17.934], [9.419, 5.872, 23.16], [7.261, 9.767, 19.385], [4.899, 9.05, 21.002], [6.932, 7.549, 20.796], [3.003, 9.116, 15.731], [3.444, 7.425, 22.5], [3.81, 11.182, 21.687], [5.665, 9.72, 16.365], [1.757, 2.848, 15.841], [0.697, 4.704, 15.992], [10.262, 6.411, 17.336], [6.342, 1.63, 17.417], [0.19, 10.932, 22.713], [10.331, 5.024, 14.205], [4.845, 0.056, 12.98], [3.668, 2.983, 14.414], [6.548, 9.055, 13.674], [1.009, 4.446, 11.504], [8.418, 9.445, 17.945], [1.412, 0.439, 15.305], [2.064, 6.028, 15.577], [1.851, 7.778, 15.702], [1.69, 10.971, 17.802], [3.913, 1.221, 16.621], [9.598, 3.942, 17.462], [5.757, 1.311, 14.758], [4.794, 9.996, 18.756], [1.756, 4.321, 17.746], [9.444, 8.7, 14.648], [4.482, 7.548, 17.817], [6.624, 8.592, 11.971]]}, "run_times": ["melt and quench of 2 cells with the learned potential PET-MAD, 64 runs (162 atoms): 1,917 to 4,628 s each on 4 vCPUs (AMD EPYC, Intel Xeon).", "r²SCAN relaxation, 128 runs (162 atoms): 103 to 1,247 s each on 16 vCPUs (AMD EPYC, Intel Xeon).", "HSE06 single point, 4 runs (162 atoms): 404 to 486 s each on 16 vCPUs (AMD EPYC)."]}